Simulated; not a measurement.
{"formula": "MoI2", "space_group": "Cmce", "property": "relaxed structure and ground state", "method": {"name": "BEEF-vdW", "program": "VASP 6.6.1", "in_general": "The crystal is relaxed with density functional theory in VASP, a plane-wave PAW code, using BEEF-vdW, a nonlocal van der Waals functional that was trained on molecules, solids and surfaces, with spin. DFT starts from a learned potential's guess (PET-MAD or PET-OMat) where that lies near the starting structure, and from the starting structure too where the guess goes far. A few collinear magnetic orders are tried wherever a moment survives, and the relaxation keeps the starting symmetry unless such an order lowers it. All this is at 0 K, for perfectly ordered crystals, without zero-point energy, spin–orbit coupling or a Hubbard U. VASP gives the energies, forces and stresses, and our own optimiser moves the atoms and the cell, with the stress corrected for the finite cutoff.", "caveats": ["Spin–orbit coupling, which is left out, may narrow this gap. In our tests on 207 iodides, pooled over methods from PBE and r²SCAN to hybrids and G₀W₀, it took 0.2 eV off the gap in the median, and up to 0.5."]}, "values": {"volume_Å3_per_atom": 39.02, "density_g_per_cm3": 4.96, "formation_energy_eV_per_atom": -0.353, "band_gap_eV": 1.63, "least_direct_gap_eV": 1.63, "magnetic_order": "none"}, "structure": {"cell": {"a": 16.916, "b": 12.888, "c": 12.885}, "sites": [["Mo", "8d", 0.112, 0, 0], ["Mo", "8f", 0, 0.0658, 0.1316], ["Mo", "8f", 0, 0.1316, 0.9343], ["I", "8d", 0.2813, 0, 0], ["I", "8f", 0, 0.1546, 0.3454], ["I", "16g", 0.117, 0.0695, 0.793], ["I", "16g", 0.1172, 0.2068, 0.0696]], "relaxed_in": "BEEF-vdW", "starting_structure": "a measured one from the Crystallography Open Database", "before_relaxation": {"space_group": "Cmce", "cell": {"a": 15.803, "b": 12.562, "c": 12.562}, "sites": [["Mo", "8d", 0.1193, 0, 0], ["Mo", "8f", 0, 0.0654, 0.1356], ["Mo", "8f", 0, 0.1357, 0.9347], ["I", "8d", 0.2968, 0, 0], ["I", "8f", 0, 0.1505, 0.3492], ["I", "16g", 0.1233, 0.0736, 0.7915], ["I", "16g", 0.1237, 0.2086, 0.0733]]}}, "measured": ["Measured at an unlisted temperature: a = 15.803 Å, b = 12.562 Å and c = 12.562 Å (Zhurnal Neorganicheskoi Khimii 26, 1964, 1981; COD 1529547). The relaxed volume is 12.6% larger. In the measured cell, the relaxed fractional coordinates put every atom within 0.25 Å of its measured place."], "notes_on_the_results": {"notes": ["Relaxed MoI₂: space group Cmce, 36 atoms in the primitive cell, 39.02 Å³ per atom, 4.96 g/cm³", "Neighbours: Mo1, Mo2 and Mo3 have 4 Mo at 2.68 Å and 5 I at 2.81 to 2.98 Å. I1 has 1 Mo at 2.86 Å. I2 has 2 Mo at 2.98 Å (135° apart). I3 and I4 have 3 Mo at 2.81 Å.", "The strongest bonds, judged by their lengths, form layers, and the shortest contact between those is I–I at 4.24 Å.", "DFT ends in this structure both from the starting structure and from a learned potential's guess.", "Formation energy: −0.353 eV per atom, from bcc Mo (space group Im-3m) and solid I₂ (space group Cmce).", "Magnetism: no moments survive from a start with parallel spins.", "Band gap (BEEF-vdW): 1.63 eV, direct, at a point near k = (0, 0.49, 0.41). The conduction bands are as low at the zone-boundary point k = (0.5, 0.5, 0.5), to within 0.01 eV. Spin–orbit coupling, which is left out, may narrow this gap. In our tests on 207 iodides, pooled over methods from PBE and r²SCAN to hybrids and G₀W₀, it took 0.2 eV off the gap in the median, and up to 0.5. Here k is in the reciprocal axes of the conventional cell."]}, "run_times": {"this_calculation": ["The learned potential PET-MAD, first guess at the structure, which DFT may not use (36 atoms): 13 s on 4 vCPUs (Intel Xeon).", "VASP, BEEF-vdW single point, 2 runs (36 atoms, 4 k-points, spin-polarised, light settings): 5.5 to 6.1 min each on 32 vCPUs (AMD EPYC).", "The learned potential PET-OMat, finite-difference Hessian to precondition DFT's relaxation, 4 runs (36 atoms): 9 to 11 s each on 4 vCPUs, summing to 39 s.", "VASP, BEEF-vdW relaxation, 4 runs (36 atoms): from 12 min (4 k-points, 3 steps) to 32 min (4 k-points, 7 steps) on 32 vCPUs, summing to 85 min.", "VASP, BEEF-vdW single point with band energies (36 atoms, 8 k-points, bands at 78 k-points): 36 min on 32 vCPUs (Intel Xeon).", "Together these used 71 vCPU-hours."]}}